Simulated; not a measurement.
{"formula": "MgCu2Ga", "space_group": "Fm-3m", "property": "Bader charges", "method": {"name": "r²SCAN, with Bader's analysis of the density", "program": "our DFT code", "known_error": "In our tests on over 100 crystals, our DFT code's and VASP's mean charges of an element differed by 0.01 e in the median, and by about 0.3 e at most, in perchlorates, where our DFT code's match a calculation with all the electrons."}, "notes": ["A Bader charge is not an oxidation state: in a salt it's usually smaller, and in an alloy it also counts how the atoms share the space.", "Our own script averages the atoms' charges, and gives any maximum of the density on a bond between two like atoms of a non-metal or metalloid to those atoms.", "Electrons between the atoms, as in an electride, count as an atom's unless the density has a maximum there."], "caution": "The crystal's structure or ground state is in some doubt; see the notes after the results.", "structure": {"cell": {"a": 6.034}, "sites": [["Mg", "4a", 0, 0, 0], ["Cu", "8c", 0.25, 0.25, 0.25], ["Ga", "4b", 0.5, 0.5, 0.5]], "relaxed_in": "r²SCAN", "starting_structure": "a calculated one from the Alexandria database"}, "values": {"mean_charges_e": {"Mg": 1.6, "Cu": -0.65, "Ga": -0.3}, "mean_basin_volumes_Å3": {"Mg": 5.3, "Cu": 16.4, "Ga": 16.8}}, "ground_state": {"method": "r²SCAN", "program": "our DFT code", "energy_above_hull_meV_per_atom": 75, "magnetic_order": "none"}, "notes_on_the_results": {"notes": ["The remaining notes are on the crystal's structure and ground state.", "Another structure of this formula, one built by analogy with a form of MgAu₂Ga, in space group P6_3/mmc, lies 45 meV per atom below the crystal."]}, "run_times": {"this_property": ["Our DFT code, r²SCAN single point with Bader charges (4 atoms, 16×16×16 k-mesh): 18 s on 4 vCPUs (Intel Xeon)."]}}